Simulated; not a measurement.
{"formula": "Ni2MnIn", "space_group": "I4/mmm", "property": "Bader charges", "method": {"name": "r²SCAN, with Bader's analysis of the density", "program": "our DFT code", "known_error": "In our tests on over 100 crystals, our DFT code's and VASP's mean charges of an element differed by 0.01 e in the median, and by about 0.3 e at most, in perchlorates, where our DFT code's match a calculation with all the electrons."}, "notes": ["A Bader charge is not an oxidation state: in a salt it's usually smaller, and in an alloy it also counts how the atoms share the space.", "Our own script averages the atoms' charges, and gives any maximum of the density on a bond between two like atoms of a non-metal or metalloid to those atoms.", "Electrons between the atoms, as in an electride, count as an atom's unless the density has a maximum there.", "The remaining notes are on the crystal's structure and ground state.", "r²SCAN can give a metal moments that are too large, or that the real one lacks, and can choose the wrong order."], "values": {"mean_charges_e": {"Ni": -0.45, "Mn": 0.62, "In": 0.28}, "mean_basin_volumes_Å3": {"Ni": 13.7, "Mn": 11.7, "In": 15.8}}, "structure": {"cell": {"a": 4.117, "c": 6.463}, "sites": [["Ni", "4d", 0, 0.5, 0.25], ["Mn", "2a", 0, 0, 0], ["In", "2b", 0, 0, 0.5]], "relaxed_in": "r²SCAN", "starting_structure": "a calculated one from the Alexandria database"}, "ground_state": {"method": "r²SCAN", "program": "our DFT code", "energy_above_hull_meV_per_atom": 44, "magnetic_order": "ferromagnetic"}, "run_times": {"this_property": ["Our DFT code, r²SCAN single point with Bader charges (4 atoms, 16×16×16 k-mesh, spin-polarised): 2.1 min on 4 vCPUs (Intel Xeon)."]}}